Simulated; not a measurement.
{"material": "PdSn₄ on Ge(001)", "family": "metallic compounds on silicon and germanium", "design": {"semiconductor": "Ge", "face": "(001)", "contact": "PdSn4"}, "name": "PdSn₄ on Ge(001)", "semiconductor": "Ge", "semiconductor_face": "(001)", "contact": "PdSn4", "contact_structure": "relaxed from COD 1536196", "contact_space_group": "Ccce", "spin": "none, so any magnetic order is left out", "terminating_element": null, "segregated_element": null, "method": "Periodic cells of alternating semiconductor and contact, each with two interfaces and its own orientation of the contact, which takes the strain. The learned potential PET-MAD chose each cell's endings and arrangement. Our DFT code then relaxed all but the semiconductor's middle in r²SCAN (PAW, 480 eV). A barrier joins r²SCAN's Fermi level to the bulk's HSE06 band edges through the electrostatic potential in that middle, with spin–orbit coupling in the valence edge. It and the interface energy are means of the cell's two interfaces. The interface energy is against the bulk semiconductor and the strained contact, whose strain energy is the learned potential's, at the chemical potentials given, which are in the middle of any range that is left free, and against the pure element for any added atoms. That with no reservoir has each cell at the potentials that favour it least, of those that the two crystals allow. A relaxation has settled once its forces are under 0.12 eV/Å and the next step promises under 0.03 eV, or once they are under 0.35 eV/Å and two steps have gained under 0.03 eV.", "check_against_measurements": {"summary": "This method failed its comparison with measurements on such contacts. Against published barriers of 12 compound contacts on Si and Ge, half of them sputtered nitrides and most with one reading, it was 0.30 eV off (root mean square). The difference between two contacts was 0.36 eV off, which is worse than the 0.26 eV of predicting none, and had the right sign in only 7 of 18 pairs that differ by 0.2 eV or more. Three of the nitrides, including the worst miss, had an amorphous layer at the interface, which the calculation lacks, but it fails without them too. SiGe and interface energies are unchecked. So these values are this method's, and aren't known to be a real contact's.", "properties": {}}, "known_limit": "In the comparison with measurements, six of the seven contacts on Ge whose electron barriers were calculated under 0.35 eV measure 0.49 to 0.60 eV. So a low calculated electron barrier on Ge, or a high one for holes, is probably not a real contact's.", "notes": ["every interface is clean and at 0 K; the search lets the outer 3 to 4 Å of each crystal mix, which for a reactive metal can take up most or all of the contact, as that may be only 11 Å thick", "the search is short and can miss the lowest arrangement, and the barriers have no image lowering or band bending", "the k-mesh is shifted to leave out the zone's centre, so states at a band's very edge aren't sampled; a negative barrier means that the Fermi level lies in the band, and its size is rough", "VASP supplied the band edges' small steps from the k-mesh to the true extrema, and the spin–orbit shift"], "caution": "Some of these results are doubtful; see the notes after them.", "electron_barrier_eV": 0.7, "hole_barrier_eV": -0.04, "hse06_band_gap_eV": 0.65, "interface_energy_J_per_m2": 0.65, "interface_energy_with_no_reservoir_J_per_m2": 0.72, "values_are": "means over the cells", "cells_without_a_result": 0, "barrier_standard_error_eV": 0.1, "barrier_standard_error_is": "from the 0.14 eV by which such a contact's cells usually scatter", "chemical_potentials_against_the_elements_eV": {"Ge": 0.0, "Pd": -0.63, "Sn": -0.16}, "cells": [{"contact_face": "(010)", "contact_strains_percent": [-1.4, -2.3], "area_angstrom2": 80.5, "formula": "Ge89Pd12Sn48", "electron_barrier_eV": 0.71, "hole_barrier_eV": -0.06, "interface_energy_J_per_m2": 0.62, "k_mesh": [4, 4, 1], "largest_force_eV_per_angstrom": 0.066, "relaxation_settled": true, "thickest_mixed_layer_angstrom": 0.0, "contact_atoms": 60, "contact_atoms_over_3.6_angstrom_from_the_semiconductors": 46, "structure_from_the_learned_potential": {"lattice_angstrom": [[4.013, 8.027, 0.0], [-8.027, 4.013, 0.0], [-1.127, 0.53, 43.991]], "species": ["Sn", "Sn", "Sn", "Sn", "Sn", "Sn", "Sn", "Sn", "Pd", "Pd", "Pd", "Pd", "Sn", "Sn", "Sn", "Sn", "Sn", "Sn", "Sn", "Sn", "Ge", "Ge", "Ge", "Ge", "Ge", "Ge", "Ge", "Ge", "Ge", "Ge", "Ge", "Ge", "Ge", "Ge", "Ge", "Ge", "Ge", "Ge", "Ge", "Ge", "Ge", "Ge", "Ge", "Ge", "Ge", "Ge", "Ge", "Ge", "Ge", "Ge", "Ge", "Ge", "Ge", "Ge", "Ge", "Ge", "Ge", "Ge", "Ge", "Ge", "Ge", "Ge", "Ge", "Ge", "Ge", "Ge", "Ge", "Ge", "Ge", "Ge", "Ge", "Ge", "Ge", "Ge", "Ge", "Ge", "Ge", "Ge", "Ge", "Ge", "Ge", "Ge", "Ge", "Ge", "Ge", "Ge", "Ge", "Ge", "Ge", "Ge", "Ge", "Ge", "Ge", "Ge", "Ge", "Ge", "Ge", "Ge", "Ge", "Ge", "Ge", "Ge", "Ge", "Ge", "Ge", "Ge", "Ge", "Ge", "Ge", "Sn", "Sn", "Sn", "Sn", "Sn", "Sn", "Sn", "Sn", "Pd", "Pd", "Pd", "Pd", "Sn", "Sn", "Sn", "Sn", "Sn", "Sn", "Sn", "Sn", "Sn", "Sn", "Sn", "Sn", "Sn", "Sn", "Sn", "Sn", "Pd", "Pd", "Pd", "Pd", "Sn", "Sn", "Sn", "Sn", "Sn", "Sn", "Sn", "Sn"], "cartesian_positions_angstrom": [[1.667, 4.511, -18.382], [-1.68, 7.732, -18.384], [-4.416, 5.797, -18.372], [0.303, 1.714, -18.328], [-3.621, 10.464, -18.341], [-4.317, 2.516, -18.319], [-1.625, 4.381, -18.307], [1.613, 7.855, -18.278], [-4.016, 8.117, -16.988], [-0.018, 6.114, -16.822], [-6.016, 4.123, -16.799], [-2.014, 2.107, -16.666], [2.338, 5.678, -15.359], [-2.367, 6.569, -15.326], [-0.251, 3.778, -15.283], [0.221, 8.449, -15.287], [-0.287, 0.392, -15.281], [-3.734, 3.833, -15.268], [-2.477, 9.773, -15.262], [-5.57, 6.523, -15.242], [-3.988, 7.971, -13.186], [0.774, 8.051, -12.679], [-0.769, 4.028, -12.663], [3.316, 8.084, -12.635], [-3.306, 3.984, -12.614], [-4.058, 9.946, -11.542], [-3.939, 6.102, -11.482], [0.006, 6.04, -11.42], [-0.108, 2.05, -11.319], [-3.884, 1.985, -11.314], [-2.022, 10.05, -10.081], [-5.995, 6.019, -10.065], [2.026, 5.923, -9.984], [-1.994, 6.135, -9.954], [-1.995, 2.017, -9.766], [-6.018, 4.018, -8.61], [-6.018, 7.969, -8.538], [-1.999, 8.112, -8.534], [2.013, 7.948, -8.505], [-1.994, 4.103, -8.494], [-4.03, 4.04, -7.124], [-3.989, 12.02, -7.122], [-4.01, 8.032, -7.114], [0.002, 8.033, -7.095], [0.014, 4.019, -7.089], [0.004, 10.052, -5.688], [-4.016, 6.031, -5.681], [-4.009, 10.03, -5.679], [-0.0, 1.995, -5.687], [0.001, 6.027, -5.672], [2.007, 6.02, -4.257], [-2.007, 2.007, -4.257], [-2.007, 6.02, -4.257], [-2.007, 10.033, -4.257], [-6.02, 6.02, -4.257], [2.007, 8.027, -2.838], [-2.007, 4.013, -2.838], [-2.007, 8.027, -2.838], [-6.02, 4.013, -2.838], [-6.02, 8.027, -2.838], [-4.013, 8.027, -1.419], [0.0, 0.0, -1.419], [0.0, 4.013, -1.419], [0.0, 8.027, -1.419], [-4.013, 4.013, -1.419], [-4.013, 10.033, 0.0], [0.0, 2.007, 0.0], [0.0, 6.02, 0.0], [0.0, 10.033, 0.0], [-4.013, 6.02, 0.0], [-2.007, 6.02, 1.419], [-2.007, 10.033, 1.419], [-6.02, 6.02, 1.419], [2.007, 6.02, 1.419], [-2.007, 2.007, 1.419], [-2.007, 8.027, 2.838], [-6.02, 4.013, 2.838], [-6.02, 8.027, 2.838], [2.007, 8.027, 2.838], [-2.007, 4.013, 2.838], [0.0, 4.013, 4.257], [0.0, 8.027, 4.257], [-4.013, 4.013, 4.257], [-4.013, 8.027, 4.257], [0.0, 0.0, 4.257], [-0.025, 6.019, 5.679], [-0.029, 10.041, 5.685], [-4.007, 6.021, 5.68], [-3.995, 10.025, 5.692], [0.006, 2.005, 5.685], [1.996, 5.959, 7.061], [-2.029, 2.086, 7.073], [-5.999, 5.928, 7.11], [-2.024, 6.097, 7.139], [-2.006, 10.013, 7.182], [1.968, 8.036, 8.358], [-6.001, 7.934, 8.491], [-2.052, 4.105, 8.545], [-5.987, 3.97, 8.648], [-2.007, 8.044, 8.694], [3.895, 8.074, 9.845], [-0.002, 3.986, 9.884], [0.126, 8.035, 9.986], [-4.092, 8.035, 10.072], [-3.967, 3.978, 10.145], [0.755, 5.952, 11.192], [-4.743, 10.148, 11.205], [-0.639, 2.011, 11.241], [-3.25, 1.917, 11.463], [-4.252, 6.049, 11.911], [-6.897, 6.194, 13.284], [-5.334, 3.075, 13.727], [0.624, 5.106, 13.761], [-2.314, 4.6, 13.798], [-2.855, 8.082, 13.833], [3.336, 6.942, 13.82], [0.64, 8.524, 13.959], [-1.066, 6.643, 15.374], [-7.127, 4.528, 15.356], [-5.137, 8.755, 15.377], [-3.237, 2.716, 15.538], [1.298, 2.896, 16.705], [-1.407, 1.112, 16.735], [-3.454, 7.064, 16.753], [-0.776, 8.949, 16.907], [-1.485, 4.351, 16.89], [-4.876, 4.334, 16.884], [1.214, 6.311, 16.906], [-3.516, 10.356, 16.918], [-0.44, 8.05, 19.744], [-6.465, 6.082, 19.642], [-4.535, 3.351, 19.714], [1.488, 5.355, 19.726], [-1.83, 5.255, 19.72], [-3.827, 11.307, 19.743], [-1.742, 1.923, 19.658], [-3.758, 7.968, 19.679], [1.874, 7.664, 21.25], [-4.159, 5.655, 21.218], [-2.14, 9.668, 21.244], [-0.146, 3.646, 21.228], [-5.772, 3.948, 22.773], [0.239, 5.956, 22.764], [0.169, 9.265, 22.801], [-5.858, 7.247, 22.748], [-2.469, 4.045, 22.777], [-4.461, 10.063, 22.773], [-0.549, 1.362, 22.772], [-2.54, 7.356, 22.755]]}, "structure_relaxed_in_r2scan": {"lattice_angstrom": [[4.013, 8.027, 0.0], [-8.027, 4.013, 0.0], [-1.109, 0.568, 44.022]], "species": ["Sn", "Sn", "Sn", "Sn", "Sn", "Sn", "Sn", "Sn", "Pd", "Pd", "Pd", "Pd", "Sn", "Sn", "Sn", "Sn", "Sn", "Sn", "Sn", "Sn", "Ge", "Ge", "Ge", "Ge", "Ge", "Ge", "Ge", "Ge", "Ge", "Ge", "Ge", "Ge", "Ge", "Ge", "Ge", "Ge", "Ge", "Ge", "Ge", "Ge", "Ge", "Ge", "Ge", "Ge", "Ge", "Ge", "Ge", "Ge", "Ge", "Ge", "Ge", "Ge", "Ge", "Ge", "Ge", "Ge", "Ge", "Ge", "Ge", "Ge", "Ge", "Ge", "Ge", "Ge", "Ge", "Ge", "Ge", "Ge", "Ge", "Ge", "Ge", "Ge", "Ge", "Ge", "Ge", "Ge", "Ge", "Ge", "Ge", "Ge", "Ge", "Ge", "Ge", "Ge", "Ge", "Ge", "Ge", "Ge", "Ge", "Ge", "Ge", "Ge", "Ge", "Ge", "Ge", "Ge", "Ge", "Ge", "Ge", "Ge", "Ge", "Ge", "Ge", "Ge", "Ge", "Ge", "Ge", "Ge", "Ge", "Sn", "Sn", "Sn", "Sn", "Sn", "Sn", "Sn", "Sn", "Pd", "Pd", "Pd", "Pd", "Sn", "Sn", "Sn", "Sn", "Sn", "Sn", "Sn", "Sn", "Sn", "Sn", "Sn", "Sn", "Sn", "Sn", "Sn", "Sn", "Pd", "Pd", "Pd", "Pd", "Sn", "Sn", "Sn", "Sn", "Sn", "Sn", "Sn", "Sn"], "cartesian_positions_angstrom": [[1.686, 4.525, -18.397], [-1.704, 7.685, -18.4], [-4.445, 5.784, -18.374], [0.282, 1.686, -18.298], [-3.602, 10.455, -18.367], [-4.299, 2.514, -18.288], [-1.6, 4.358, -18.31], [1.576, 7.834, -18.304], [-4.017, 8.115, -16.992], [-0.012, 6.099, -16.825], [-6.023, 4.106, -16.775], [-2.015, 2.072, -16.665], [2.343, 5.662, -15.357], [-2.359, 6.55, -15.346], [-0.275, 3.766, -15.259], [0.262, 8.419, -15.253], [-0.282, 0.397, -15.237], [-3.73, 3.794, -15.244], [-2.494, 9.726, -15.238], [-5.551, 6.522, -15.221], [-3.996, 8.035, -13.115], [0.798, 8.041, -12.642], [-0.794, 4.04, -12.639], [3.332, 8.082, -12.582], [-3.329, 3.994, -12.577], [-4.066, 9.959, -11.461], [-3.945, 6.122, -11.452], [0.002, 6.038, -11.4], [-0.105, 2.068, -11.303], [-3.901, 1.98, -11.303], [-2.018, 10.045, -10.042], [-6.0, 6.033, -10.043], [2.001, 5.934, -9.943], [-1.992, 6.133, -9.934], [-2.002, 2.023, -9.765], [-6.017, 4.025, -8.6], [-6.015, 7.976, -8.517], [-2.006, 8.102, -8.513], [2.009, 7.965, -8.499], [-2.001, 4.1, -8.493], [-4.03, 4.044, -7.119], [-3.991, 12.023, -7.121], [-4.012, 8.034, -7.099], [-0.001, 8.035, -7.09], [0.008, 4.017, -7.088], [0.004, 10.054, -5.688], [-4.018, 6.03, -5.677], [-4.008, 10.035, -5.677], [-0.002, 1.996, -5.687], [0.001, 6.025, -5.673], [2.007, 6.02, -4.257], [-2.007, 2.007, -4.257], [-2.007, 6.02, -4.257], [-2.007, 10.033, -4.257], [-6.02, 6.02, -4.257], [2.007, 8.027, -2.838], [-2.007, 4.013, -2.838], [-2.007, 8.027, -2.838], [-6.02, 4.013, -2.838], [-6.02, 8.027, -2.838], [-4.013, 8.027, -1.419], [0.0, 0.0, -1.419], [0.0, 4.013, -1.419], [0.0, 8.027, -1.419], [-4.013, 4.013, -1.419], [-4.013, 10.033, 0.0], [0.0, 2.007, 0.0], [0.0, 6.02, 0.0], [0.0, 10.033, 0.0], [-4.013, 6.02, 0.0], [-2.007, 6.02, 1.419], [-2.007, 10.033, 1.419], [-6.02, 6.02, 1.419], [2.007, 6.02, 1.419], [-2.007, 2.007, 1.419], [-2.007, 8.027, 2.838], [-6.02, 4.013, 2.838], [-6.02, 8.027, 2.838], [2.007, 8.027, 2.838], [-2.007, 4.013, 2.838], [0.0, 4.013, 4.257], [0.0, 8.027, 4.257], [-4.013, 4.013, 4.257], [-4.013, 8.027, 4.257], [0.0, 0.0, 4.257], [-0.016, 6.019, 5.673], [-0.024, 10.043, 5.682], [-4.003, 6.023, 5.672], [-3.995, 10.024, 5.688], [0.006, 2.007, 5.686], [2.002, 5.964, 7.058], [-2.026, 2.081, 7.076], [-5.991, 5.946, 7.099], [-2.016, 6.092, 7.118], [-2.003, 10.022, 7.164], [1.984, 8.03, 8.354], [-6.003, 7.945, 8.483], [-2.038, 4.111, 8.527], [-5.978, 3.983, 8.622], [-1.995, 8.047, 8.656], [3.921, 8.089, 9.836], [0.001, 3.993, 9.882], [0.128, 8.038, 9.96], [-4.073, 8.051, 10.036], [-3.956, 3.98, 10.109], [0.766, 5.969, 11.164], [-4.743, 10.148, 11.156], [-0.643, 2.016, 11.226], [-3.255, 1.926, 11.419], [-4.29, 6.066, 11.866], [-6.923, 6.198, 13.279], [-5.296, 3.056, 13.672], [0.62, 5.124, 13.726], [-2.34, 4.658, 13.792], [-2.866, 8.025, 13.771], [3.359, 6.915, 13.769], [0.631, 8.549, 13.909], [-1.078, 6.628, 15.369], [-7.123, 4.483, 15.332], [-5.141, 8.757, 15.331], [-3.27, 2.723, 15.532], [1.269, 2.884, 16.668], [-1.418, 1.1, 16.725], [-3.481, 7.042, 16.696], [-0.762, 8.922, 16.9], [-1.496, 4.317, 16.887], [-4.896, 4.352, 16.902], [1.211, 6.314, 16.849], [-3.496, 10.309, 16.908], [-0.418, 8.1, 19.756], [-6.46, 6.1, 19.652], [-4.576, 3.361, 19.724], [1.445, 5.373, 19.728], [-1.833, 5.216, 19.718], [-3.854, 11.269, 19.753], [-1.694, 1.899, 19.675], [-3.724, 7.929, 19.674], [1.868, 7.664, 21.273], [-4.159, 5.647, 21.227], [-2.155, 9.664, 21.27], [-0.138, 3.645, 21.265], [-5.73, 3.934, 22.797], [0.242, 5.975, 22.774], [0.167, 9.291, 22.797], [-5.86, 7.235, 22.754], [-2.444, 4.05, 22.775], [-4.447, 10.081, 22.784], [-0.572, 1.362, 22.813], [-2.547, 7.338, 22.76]]}}, {"contact_face": "(110)", "contact_strains_percent": [-1.4, -4.2], "area_angstrom2": 80.5, "formula": "Ge88Pd11Sn35", "electron_barrier_eV": 0.68, "hole_barrier_eV": -0.03, "interface_energy_J_per_m2": 0.68, "k_mesh": [4, 4, 1], "largest_force_eV_per_angstrom": 0.05, "relaxation_settled": true, "thickest_mixed_layer_angstrom": 0.0, "contact_atoms": 46, "contact_atoms_over_3.6_angstrom_from_the_semiconductors": 28, "structure_from_the_learned_potential": {"lattice_angstrom": [[4.013, 8.027, 0.0], [-8.027, 4.013, 0.0], [-1.72, -2.99, 38.966]], "species": ["Sn", "Pd", "Pd", "Sn", "Sn", "Sn", "Sn", "Pd", "Sn", "Sn", "Sn", "Pd", "Sn", "Sn", "Ge", "Ge", "Ge", "Ge", "Ge", "Ge", "Ge", "Ge", "Ge", "Ge", "Ge", "Ge", "Ge", "Ge", "Ge", "Ge", "Ge", "Ge", "Ge", "Ge", "Ge", "Ge", "Ge", "Ge", "Ge", "Ge", "Ge", "Ge", "Ge", "Ge", "Ge", "Ge", "Ge", "Ge", "Ge", "Ge", "Ge", "Ge", "Ge", "Ge", "Ge", "Ge", "Ge", "Ge", "Ge", "Ge", "Ge", "Ge", "Ge", "Ge", "Ge", "Ge", "Ge", "Ge", "Ge", "Ge", "Ge", "Ge", "Ge", "Ge", "Ge", "Ge", "Ge", "Ge", "Ge", "Ge", "Ge", "Ge", "Ge", "Ge", "Ge", "Ge", "Ge", "Ge", "Ge", "Ge", "Ge", "Ge", "Ge", "Ge", "Ge", "Ge", "Ge", "Ge", "Ge", "Ge", "Ge", "Ge", "Sn", "Sn", "Sn", "Pd", "Sn", "Pd", "Pd", "Sn", "Sn", "Sn", "Pd", "Pd", "Sn", "Sn", "Sn", "Sn", "Sn", "Sn", "Sn", "Sn", "Sn", "Sn", "Pd", "Pd", "Sn", "Sn", "Sn", "Sn", "Sn", "Sn", "Sn", "Sn"], "cartesian_positions_angstrom": [[0.06, 5.341, -16.219], [-3.174, 8.962, -15.985], [-1.103, 2.932, -15.956], [-5.814, 3.291, -15.518], [-2.978, 4.584, -14.769], [2.958, 6.637, -14.855], [-2.431, 1.457, -13.972], [0.416, 6.717, -13.871], [0.556, 4.002, -13.512], [-1.535, 8.644, -13.556], [-4.41, 7.943, -13.29], [-4.543, 3.129, -13.055], [-7.266, 3.927, -12.828], [-4.037, 5.486, -11.729], [-0.027, 2.13, -11.533], [0.074, 6.925, -11.407], [-3.999, 9.874, -11.35], [-0.054, 9.585, -11.114], [-1.937, 6.082, -10.132], [-6.066, 6.046, -10.032], [2.008, 6.147, -9.996], [-1.949, 2.005, -9.946], [-2.083, 9.944, -9.796], [-1.942, 4.088, -8.63], [1.987, 4.068, -8.607], [-6.047, 4.044, -8.545], [2.09, 8.058, -8.467], [-2.071, 7.925, -8.468], [-3.981, 4.034, -7.181], [0.011, 4.033, -7.133], [0.005, 8.021, -7.116], [-4.077, 8.006, -7.093], [-7.983, 4.02, -7.038], [0.002, 10.052, -5.713], [-4.025, 6.0, -5.686], [-4.012, 10.016, -5.668], [0.005, 2.037, -5.674], [0.009, 6.024, -5.683], [2.007, 6.02, -4.257], [-2.007, 2.007, -4.257], [-2.007, 6.02, -4.257], [-2.007, 10.033, -4.257], [-6.02, 6.02, -4.257], [2.007, 8.027, -2.838], [-2.007, 4.013, -2.838], [-2.007, 8.027, -2.838], [-6.02, 4.013, -2.838], [-6.02, 8.027, -2.838], [-4.013, 8.027, -1.419], [0.0, 0.0, -1.419], [0.0, 4.013, -1.419], [0.0, 8.027, -1.419], [-4.013, 4.013, -1.419], [-4.013, 10.033, 0.0], [0.0, 2.007, 0.0], [0.0, 6.02, 0.0], [0.0, 10.033, 0.0], [-4.013, 6.02, 0.0], [-2.007, 6.02, 1.419], [-2.007, 10.033, 1.419], [-6.02, 6.02, 1.419], [2.007, 6.02, 1.419], [-2.007, 2.007, 1.419], [-2.007, 8.027, 2.838], [-6.02, 4.013, 2.838], [-6.02, 8.027, 2.838], [2.007, 8.027, 2.838], [-2.007, 4.013, 2.838], [0.0, 4.013, 4.257], [0.0, 8.027, 4.257], [-4.013, 4.013, 4.257], [-4.013, 8.027, 4.257], [0.0, 0.0, 4.257], [-0.008, 6.021, 5.691], [-0.006, 10.034, 5.683], [-4.003, 6.018, 5.684], [-4.025, 10.036, 5.678], [-0.006, 2.004, 5.68], [-6.02, 6.022, 7.09], [-2.023, 10.032, 7.097], [-2.013, 1.984, 7.109], [2.002, 6.051, 7.114], [-2.008, 5.995, 7.134], [2.014, 4.027, 8.493], [-1.997, 8.03, 8.528], [-6.05, 4.016, 8.516], [-2.023, 3.962, 8.556], [1.992, 8.04, 8.59], [-4.016, 8.029, 9.919], [0.028, 4.0, 9.938], [-4.069, 3.926, 9.957], [0.009, 0.053, 10.01], [-0.032, 8.035, 10.028], [-4.008, 5.972, 11.275], [-4.014, 10.036, 11.36], [-0.121, 5.978, 11.384], [0.091, 2.076, 11.476], [-0.123, 10.016, 11.525], [1.934, 6.058, 12.697], [-2.133, 5.994, 12.854], [-5.868, 5.918, 12.842], [-2.161, 9.782, 13.025], [-2.009, 2.516, 13.064], [-5.085, 8.13, 14.257], [2.409, 8.024, 14.418], [-2.359, 7.804, 14.503], [-5.348, 3.973, 14.714], [-2.378, 4.458, 14.845], [-3.559, 10.4, 15.226], [-0.002, 5.672, 15.327], [-0.216, 8.764, 15.886], [1.383, 2.513, 16.272], [-3.996, 3.249, 17.072], [2.036, 5.079, 17.187], [-1.502, 2.413, 16.625], [-3.392, 8.364, 17.052], [-2.589, 5.626, 17.352], [3.428, 7.565, 17.424], [0.291, 6.966, 18.256], [-5.652, 4.919, 18.489], [0.304, 3.794, 18.95], [-1.604, 9.858, 18.889], [-2.812, 3.257, 19.656], [-4.862, 9.264, 19.789], [-1.408, 5.662, 20.022], [-7.451, 3.548, 20.097], [-4.001, 6.554, 20.39], [2.007, 8.472, 20.294], [-1.083, 8.096, 21.366], [0.913, 1.997, 21.309], [0.921, 5.541, 21.788], [-5.197, 3.491, 21.868], [-2.238, 5.165, 22.643], [-4.248, 11.118, 22.813]]}, "structure_relaxed_in_r2scan": {"lattice_angstrom": [[4.013, 8.027, 0.0], [-8.027, 4.013, 0.0], [-1.667, -2.993, 38.963]], "species": ["Sn", "Pd", "Pd", "Sn", "Sn", "Sn", "Sn", "Pd", "Sn", "Sn", "Sn", "Pd", "Sn", "Sn", "Ge", "Ge", "Ge", "Ge", "Ge", "Ge", "Ge", "Ge", "Ge", "Ge", "Ge", "Ge", "Ge", "Ge", "Ge", "Ge", "Ge", "Ge", "Ge", "Ge", "Ge", "Ge", "Ge", "Ge", "Ge", "Ge", "Ge", "Ge", "Ge", "Ge", "Ge", "Ge", "Ge", "Ge", "Ge", "Ge", "Ge", "Ge", "Ge", "Ge", "Ge", "Ge", "Ge", "Ge", "Ge", "Ge", "Ge", "Ge", "Ge", "Ge", "Ge", "Ge", "Ge", "Ge", "Ge", "Ge", "Ge", "Ge", "Ge", "Ge", "Ge", "Ge", "Ge", "Ge", "Ge", "Ge", "Ge", "Ge", "Ge", "Ge", "Ge", "Ge", "Ge", "Ge", "Ge", "Ge", "Ge", "Ge", "Ge", "Ge", "Ge", "Ge", "Ge", "Ge", "Ge", "Ge", "Ge", "Ge", "Sn", "Sn", "Sn", "Pd", "Sn", "Pd", "Pd", "Sn", "Sn", "Sn", "Pd", "Pd", "Sn", "Sn", "Sn", "Sn", "Sn", "Sn", "Sn", "Sn", "Sn", "Sn", "Pd", "Pd", "Sn", "Sn", "Sn", "Sn", "Sn", "Sn", "Sn", "Sn"], "cartesian_positions_angstrom": [[0.068, 5.321, -16.212], [-3.194, 8.947, -15.936], [-1.114, 2.89, -15.944], [-5.836, 3.288, -15.488], [-2.964, 4.576, -14.698], [2.949, 6.641, -14.865], [-2.417, 1.47, -13.938], [0.42, 6.708, -13.867], [0.541, 3.989, -13.488], [-1.534, 8.622, -13.514], [-4.405, 7.917, -13.29], [-4.562, 3.113, -13.024], [-7.263, 3.942, -12.793], [-4.035, 5.466, -11.691], [-0.03, 2.143, -11.492], [0.076, 6.899, -11.399], [-3.999, 9.868, -11.344], [-0.049, 9.558, -11.089], [-1.927, 6.073, -10.116], [-6.065, 6.053, -10.007], [2.004, 6.13, -9.986], [-1.964, 2.01, -9.916], [-2.078, 9.953, -9.785], [-1.944, 4.088, -8.604], [1.984, 4.061, -8.587], [-6.048, 4.045, -8.535], [2.086, 8.048, -8.463], [-2.071, 7.928, -8.462], [-3.988, 4.04, -7.168], [0.011, 4.024, -7.114], [0.002, 8.016, -7.114], [-4.075, 8.015, -7.084], [-7.985, 4.021, -7.034], [0.002, 10.049, -5.714], [-4.025, 6.006, -5.682], [-4.011, 10.019, -5.664], [0.003, 2.031, -5.666], [0.009, 6.022, -5.679], [2.007, 6.02, -4.257], [-2.007, 2.007, -4.257], [-2.007, 6.02, -4.257], [-2.007, 10.033, -4.257], [-6.02, 6.02, -4.257], [2.007, 8.027, -2.838], [-2.007, 4.013, -2.838], [-2.007, 8.027, -2.838], [-6.02, 4.013, -2.838], [-6.02, 8.027, -2.838], [-4.013, 8.027, -1.419], [0.0, 0.0, -1.419], [0.0, 4.013, -1.419], [0.0, 8.027, -1.419], [-4.013, 4.013, -1.419], [-4.013, 10.033, 0.0], [0.0, 2.007, 0.0], [0.0, 6.02, 0.0], [0.0, 10.033, 0.0], [-4.013, 6.02, 0.0], [-2.007, 6.02, 1.419], [-2.007, 10.033, 1.419], [-6.02, 6.02, 1.419], [2.007, 6.02, 1.419], [-2.007, 2.007, 1.419], [-2.007, 8.027, 2.838], [-6.02, 4.013, 2.838], [-6.02, 8.027, 2.838], [2.007, 8.027, 2.838], [-2.007, 4.013, 2.838], [0.0, 4.013, 4.257], [0.0, 8.027, 4.257], [-4.013, 4.013, 4.257], [-4.013, 8.027, 4.257], [0.0, 0.0, 4.257], [-0.007, 6.02, 5.689], [-0.012, 10.035, 5.681], [-4.01, 6.019, 5.68], [-4.024, 10.038, 5.674], [-0.01, 2.004, 5.675], [-6.026, 6.029, 7.083], [-2.027, 10.039, 7.098], [-2.019, 1.993, 7.102], [2.005, 6.052, 7.107], [-2.013, 6.003, 7.127], [2.007, 4.031, 8.484], [-2.006, 8.032, 8.522], [-6.058, 4.031, 8.509], [-2.026, 3.97, 8.546], [1.99, 8.047, 8.575], [-4.025, 8.029, 9.911], [0.024, 4.012, 9.917], [-4.076, 3.941, 9.94], [-0.001, 0.067, 9.991], [-0.037, 8.045, 10.007], [-4.017, 5.978, 11.276], [-4.018, 10.045, 11.325], [-0.123, 5.99, 11.362], [0.073, 2.094, 11.452], [-0.127, 10.028, 11.501], [1.937, 6.08, 12.676], [-2.114, 6.01, 12.82], [-5.896, 5.914, 12.841], [-2.177, 9.766, 12.968], [-2.026, 2.538, 13.045], [-5.118, 8.145, 14.242], [2.426, 8.051, 14.39], [-2.394, 7.805, 14.462], [-5.392, 3.969, 14.72], [-2.353, 4.502, 14.835], [-3.573, 10.414, 15.172], [0.032, 5.68, 15.343], [-0.27, 8.782, 15.854], [1.364, 2.561, 16.285], [-3.987, 3.244, 17.033], [2.075, 5.126, 17.211], [-1.506, 2.369, 16.588], [-3.36, 8.366, 17.016], [-2.611, 5.62, 17.356], [3.479, 7.574, 17.401], [0.274, 6.979, 18.276], [-5.655, 4.883, 18.476], [0.37, 3.812, 18.976], [-1.545, 9.824, 18.877], [-2.772, 3.208, 19.626], [-4.818, 9.242, 19.774], [-1.415, 5.631, 19.994], [-7.405, 3.491, 20.107], [-4.0, 6.51, 20.4], [2.05, 8.399, 20.331], [-1.058, 8.067, 21.387], [0.956, 1.949, 21.304], [0.906, 5.53, 21.72], [-5.206, 3.462, 21.929], [-2.224, 5.139, 22.636], [-4.186, 11.111, 22.862]]}}], "notes_on_the_results": {"notes": ["at hole barriers under 0.02 eV the Fermi level is inside r²SCAN's own valence band, whose holes may hold the barrier up", "the search could add or remove atoms at the chemical potentials given, as if from a reservoir, and the interface energy includes what that gained; had the two crystals been their only source, with pure elements left over, the same cells would give 0.72 J/m², or less if those elements reacted in turn"]}, "run_times": ["structure search with the learned potential PET-MAD, 2 runs (134 to 149 atoms): 754 to 890 s each on 16 vCPUs (AMD EPYC).", "r²SCAN relaxation in our DFT code, 2 runs (134 to 149 atoms): 151 to 198 s each on 16 vCPUs (AMD EPYC).", "r²SCAN single point in our DFT code (149 atoms): 666 s on 60 vCPUs (Intel Xeon).", "r²SCAN single point in our DFT code (134 atoms): 190 s on 60 vCPUs (AMD EPYC)."]}